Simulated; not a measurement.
{"formula": "BaCaZnP2", "space_group": "Cmc2_1", "property": "Seebeck coefficient against doping and temperature", "of": {"carriers": "holes"}, "method": {"name": "Boltzmann equation at a constant relaxation time, on HSE06's bands with spin–orbit coupling, as our own script fitted them to its levels and r²SCAN's", "program": "The DFT code and BoltzTraP2 26.3.1", "known_error": "In our tests on 16 doped crystals with gaps under 1 eV in r²SCAN, it missed 66 measured coefficients by 20 μV/K in the median, and nine in ten by under 70. Our checks add no k-points between the lines that a note describes, so a value can occasionally be off by several times what they show, above all where many bands cross near an edge, as in a supercell."}, "notes": ["Each mass is that of one parabolic band with as many holes and the same conductivity or Seebeck coefficient.", "The values without an axis are for grains of all orientations side by side.", "While one sign of carrier conducts, the coefficient depends on how the relaxation time changes with energy, and not on its length. The second set of values has scattering in proportion to the density of states, which in doped crystals missed measurements by more, nearly always falling short, and sometimes had the wrong sign.", "The highest power factor is sought among the dopings of 10¹⁷ to 10²¹ per cm³ that give the coefficient the carriers' own sign, and leave the Fermi level within 0.5 eV of the gap.", "Doping only moves the Fermi level in the static crystal's bands, which is crude at 10²¹ per cm³. Phonon drag and polarons are left out, and whether the crystal can be so doped or so heated isn't calculated."], "caution": "The crystal's structure or ground state is in some doubt; see the notes after the results.", "values": {"net_doping_per_cm3": [1e+18, 1e+19, 1e+20, 1e+21], "seebeck_coefficient_microvolt_per_K": {"300 K": [478, 289, 142, 36], "600 K": [599, 402, 216, 70], "900 K": [651, 458, 265, 101]}, "seebeck_coefficient_with_scattering_by_density_of_states_microvolt_per_K": {"300 K": [385, 196, 72, 10], "600 K": [510, 316, 147, 30], "900 K": [564, 383, 198, 52]}, "seebeck_coefficient_by_axis_microvolt_per_K": {"a": {"300 K": [503, 314, 152, 45], "600 K": [616, 418, 228, 85], "900 K": [662, 476, 282, 119]}, "b": {"300 K": [466, 275, 125, 70], "600 K": [606, 410, 233, 113], "900 K": [686, 494, 306, 142]}, "c": {"300 K": [471, 282, 140, 22], "600 K": [591, 394, 208, 50], "900 K": [640, 444, 250, 77]}}, "conductivity_over_relaxation_time_1e18_per_ohm_m_s": {"300 K": [0.052, 0.51, 4.7, 35], "600 K": [0.045, 0.45, 4.4, 34], "900 K": [0.041, 0.41, 4.0, 33]}, "conductivity_over_relaxation_time_by_axis_1e18_per_ohm_m_s": {"a": {"300 K": [0.036, 0.36, 3.9, 35], "600 K": [0.038, 0.38, 3.8, 35], "900 K": [0.037, 0.37, 3.7, 34]}, "b": {"300 K": [0.015, 0.14, 1.2, 13], "600 K": [0.012, 0.12, 1.1, 13], "900 K": [0.012, 0.12, 1.2, 14]}, "c": {"300 K": [0.1, 1.0, 9.0, 58], "600 K": [0.087, 0.86, 8.2, 55], "900 K": [0.075, 0.74, 7.1, 50]}}, "undoped_seebeck_coefficient_microvolt_per_K": {"600 K": -260, "900 K": -182}, "undoped_seebeck_coefficient_with_scattering_by_density_of_states_microvolt_per_K": {"600 K": -740, "900 K": -531}, "undoped_seebeck_coefficient_by_axis_microvolt_per_K": {"a": {"600 K": -711, "900 K": -488}, "b": {"600 K": -395, "900 K": -205}, "c": {"600 K": 530, "900 K": 371}}, "undoped_conductivity_over_relaxation_time_1e18_per_ohm_m_s": {"600 K": 5.2e-05, "900 K": 0.0045}, "undoped_conductivity_over_relaxation_time_by_axis_1e18_per_ohm_m_s": {"a": {"600 K": 8.8e-05, "900 K": 0.0078}, "b": {"600 K": 1.6e-05, "900 K": 0.0014}, "c": {"600 K": 5.3e-05, "900 K": 0.0044}}, "undoped_carriers_of_each_sign_per_cm3": {"600 K": 430000000000000.0, "900 K": 4e+16}, "fermi_level_below_the_valence_band_top_eV": {"300 K": [-0.07, -0.01, 0.08, 0.29], "600 K": [-0.21, -0.09, 0.04, 0.28], "900 K": [-0.38, -0.21, -0.01, 0.26]}, "conductivity_mass_in_electron_masses": {"300 K": [0.55, 0.56, 0.6, 0.8], "600 K": [0.62, 0.62, 0.64, 0.82], "900 K": [0.69, 0.69, 0.71, 0.86]}, "seebeck_mass_in_electron_masses": {"300 K": [0.89, 0.93, 1.2, 1.2], "600 K": [1.1, 1.1, 1.2, 1.2], "900 K": [1.2, 1.2, 1.2, 1.2]}, "highest_power_factor_over_relaxation_time_1e10_W_per_m_K2_s": {"300 K": 10, "600 K": 23, "900 K": 37}, "doping_at_that_power_factor_per_cm3": {"300 K": 2e+20, "600 K": 2e+20, "900 K": 4e+20}, "seebeck_coefficient_at_that_power_factor_microvolt_per_K": {"300 K": 115, "600 K": 151, "900 K": 156}, "gap_of_these_bands_eV": 1.18}, "structure": {"cell": {"a": 4.205, "b": 16.826, "c": 6.932}, "sites": [["Ba", "4a", 0, 0.2021, 0], ["Ca", "4a", 0, 0.0251, 0.2988], ["Zn", "4a", 0, 0.4114, 0.1404], ["P", "4a", 0, 0.1563, 0.5543], ["P", "4a", 0, 0.446, 0.5078]], "relaxed_in": "r²SCAN+rVV10", "starting_structure": "a calculated one from the Open Quantum Materials Database"}, "ground_state": {"method": "r²SCAN+rVV10", "program": "dft", "energy_above_hull_meV_per_atom": 0, "magnetic_order": "none"}, "notes_on_the_results": {"notes": ["The bands are r²SCAN's, corrected by a fit to HSE06's own levels at 42 k-points. Near the edges the fit misses a point that is left out of it by about 6 meV, on average.", "The bands have a gap of 1.18 eV, against a gap of 0.86 eV in r²SCAN with spin–orbit coupling.", "Within 0.3 eV of their top, the valence bands have maxima at Γ (one valley), at Γ (one valley, 0.06 eV lower) and at Γ (one valley, 0.25 eV lower).", "The sums count the calculated bands' states within 1.2 eV of the band edges, with BoltzTraP2's limit on the Fermi function's argument (fd._FD_XMAX) set to 60. For the second set, our script finds the mean squared velocity at each energy in bins of 0.005 meV, on up to eight randomly shifted k-meshes.", "BoltzTraP2 interpolated the bands from 336 k-points that symmetry leaves distinct, and misses further points near the edges by about 1 meV. The crystal's lattice planes lie up to 8.4 Å apart, so each k-point near a band edge was put on a line of 12 across the zone, at right angles to those planes. As a check, the sums were repeated with lines of half as many, and with a Fourier series that is smoother from one line to the next, each time with other random shifts. That changes the given tables of Seebeck coefficients and conductivities by 2% or less, with a coefficient's size taken as at least 86 μV/K and at most 500.", "At 900 K and light doping, the undoped crystal's own electrons and holes shrink the second set's values. Those values then hang on the gap.", "The undoped values hang on the gap, and the coefficient above all on the assumption that electrons and holes have the same relaxation time. At 600 and 900 K they hold only for a perfect crystal, since a real one's defects can outnumber so few carriers. At 300 K so few carriers cross the gap that they aren't given.", "The remaining notes are on the crystal's structure and ground state.", "At its size, the gap in r²SCAN+rVV10 is typically 20 to 40% too narrow, by our tests, and can be under half the real one."]}, "run_times": {"this_property": ["r²SCAN single point, 2 runs (10 atoms): 11 s (48 k-points) and 21 s (162 k-points) on 4 vCPUs (AMD EPYC).", "r²SCAN single point with band energies (10 atoms, 135 k-points, bands at 99 k-points): 15 s on 16 vCPUs (AMD EPYC).", "r²SCAN single point with band energies (10 atoms, 135 k-points, bands at 8 k-points): 18 s on 4 vCPUs (AMD EPYC).", "r²SCAN+SOC single point with band energies, 4 runs (10 atoms, 120 k-points): from 17 s (bands at 40 k-points) to 33 s (bands at 85 k-points) on 16 vCPUs, summing to 1.7 min.", "Gaussian-process model of a hybrid's correction to the bands, 3 runs: 1 to 2 s each on 4 vCPUs (AMD EPYC), summing to 5 s.", "HSE06+SOC single point with band energies, 2 runs (10 atoms, 36 k-points, light settings): 2.2 min (bands at 12 k-points) and 6.2 min (bands at 18 k-points) on 16 vCPUs.", "r²SCAN+SOC single point with band energies (10 atoms, 120 k-points, bands at 140 k-points): 80 s on 16 vCPUs (Intel Xeon).", "BoltzTraP2, band interpolation and Boltzmann transport, 3 runs (10 atoms, 14 bands): from 15 s to 25 s (both of those: 336 irreducible k-points) on 4 vCPUs (AMD EPYC), summing to 62 s.", "BoltzTraP2, band interpolation and search for valleys (10 atoms, 14 bands, 202 irreducible k-points): 6 s on 4 vCPUs (AMD EPYC).", "Together these used 3.2 vCPU-hours."]}}